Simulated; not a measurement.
{"formula": "CaP4", "space_group": "P2_1/c", "property": "refractive index and optical absorption", "method": {"name": "r²SCAN by independent particles, moved to HSE06's gap, without excitons, local fields, phonons or spin–orbit coupling", "program": "dft", "known_error": "In our tests on 54 crystals with direct gaps over 1.2 eV, it missed the refractive index measured below the gap by 3% on average, while Abbe numbers were about a quarter too high, and absorption near the edge was often only half the measured."}, "notes": ["The onsets share the error of HSE06's gap. In our tests on 150 semiconductors to which it gave 1 to 4 eV, HSE06 missed the measured gap by 0.3 eV on average, and was up to about 1 eV too narrow in ionic ones.", "Coordinates of k are in the reciprocal axes of the conventional cell."], "caution": "Some of these results are doubtful; see the notes after them.", "structure": {"cell": {"a": 5.722, "b": 5.239, "c": 7.814, "beta": 98.23}, "sites": [["Ca", "2a", 0, 0, 0], ["P", "4e", 0.2876, 0.2052, 0.7595], ["P", "4e", 0.4043, 0.5961, 0.1016]], "relaxed_in": "r²SCAN", "starting_structure": "a calculated one from the Alexandria database"}, "values": {"refractive_index_at_long_wavelengths": 2.8, "electronic_permittivity": 7.82, "refractive_index_at_589_nm": 3.23, "refractive_index_at_589_nm_by_polarisation": {"at 19° from a": 2.92, "at 10° from c": 3.32, "along b": 3.44}, "birefringence_at_long_wavelengths": 0.271, "birefringence_at_589_nm": 0.52, "abbe_number": null, "onset_of_direct_absorption_at_1_per_μm_eV": 1.81, "onset_above_band_gap_eV": 0.71, "onset_of_direct_absorption_at_10_per_μm_eV": 2.69, "direct_absorption_at_589_nm_per_μm": 2.2, "efficiency_of_an_ideal_solar_cell_0.5_μm_thick_by_direct_absorption_percent": 13.4}, "ground_state": {"method": "r²SCAN", "program": "dft", "energy_above_hull_meV_per_atom": 12, "magnetic_order": "none"}, "notes_on_the_results": {"notes": ["Every transition is moved up by 0.54 eV, which makes the least direct gap 1.71 eV, as in HSE06. The band gap in HSE06 is 1.09 eV, and without phonons nothing is absorbed between the two.", "The transition across r²SCAN's least direct gap, at the zone-boundary point k = (0.5, 0, 0), is weak: its Kane energy 2|p|²/m is 0.25 eV, as a mean over polarisations. The first transition at that point whose mean Kane energy is 1 eV or more lies 0.88 eV higher.", "Some polarisation reaches 1 per μm at 1.78 eV, and at 2.10 eV all of them do, a spread of 0.32 eV. The first polarisation lies along b and the last at 13° from c, 90° apart.", "Up to 9 eV, the mean ε₂, smoothed, has peaks of 9.1 at 4.2 eV and 11 at 6.6 eV.", "Light of 589 nm lies above the direct gap, so the index there is the real part of a complex one, which we haven't tested and which can change fast with the wavelength. The mean index rises by 0.1716 from 656 to 486 nm, for an Abbe number of 13.0, which doesn't count, since the crystal absorbs at or near those wavelengths.", "Sunlight (AM1.5G) offers 44.4 mA/cm² above the band gap of 1.09 eV, of which a film 500 nm thick on a mirror, with no reflection at its front, absorbs 18.8 by direct transitions. With only the radiative loss of a perfect absorber with that gap, a film's efficiency would be 13.4%. With so indirect a gap a real film also absorbs with a phonon's help, as silicon does, and could be far more efficient.", "The remaining notes are on the crystal's structure and ground state.", "At its size, the gap in r²SCAN is typically 20 to 40% too narrow, by our tests, and can be under half the real one."]}, "run_times": {"this_property": ["HSE06 single point with band energies (10 atoms, 75 k-points, bands at 3 k-points): 17 s on 16 vCPUs (AMD EPYC).", "r²SCAN single point with independent-particle optics, 2 runs (10 atoms, 150 k-points): 19 s (1 k-point for the optics, 26 empty bands) and 3.4 min (54 empty bands) on 4 vCPUs (AMD EPYC).", "Together these used 19 vCPU-minutes."]}}